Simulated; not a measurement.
{"formula": "C10H11BrO2", "space_group": "P2_1", "property": "orbital make-up of the electronic states", "method": {"name": "r²SCAN+rVV10, with Löwdin's projections of the states", "program": "our DFT code", "known_error": "In our tests on 61 crystals, our DFT code and VASP agreed within 0.05 eV on a centre and 1 point on a share nine times in ten, but another choice of orbitals often changes a share by 10 to 60% of itself, and typically moves a centre by 0.1 eV, or by 0.3 for an early metal's d and 0.7 for a metal's p."}, "notes": ["Our DFT code projects the states on free atoms' orbitals, made orthogonal by Löwdin's method, and our own script averages over energy, so counts and shares are approximate.", "A shell's centre is the mean energy of the middle 80% of its filled states, over all its element's atoms, and its marks are the means around their 10% and 90% points. Its count includes its share of the bonds, so a formally empty shell has one too.", "What a shell has below the lowest energy that is counted, as in the 2s bands of N, O and F, is left out, so its count can be short.", "Energies are from the valence-band top, and states are counted down to −12 eV. A shell may have gaps between its marks, so its centre is a mean and needn't be a level. Weight in a distant band can pull a mark far out, and the centre too.", "The shares of the highest filled and the lowest empty state are means over any states that are degenerate with them. Those within 0.3 eV can differ, since a flatter band nearby can outweigh that state.", "The rest of the states lies in shells that aren't named, such as most elements' outer s, or in no orbital, as between the atoms.", "These states are calculated without spin–orbit coupling, which would split Br 4p.", "The remaining notes are on the crystal's structure and ground state.", "In a crystal of molecules, the gap in r²SCAN+rVV10 was typically 35 to 45% narrower than by G₀W₀ in our tests."], "values": {"filled_shells": {"C 2p": {"electrons_per_atom": 2.8, "centre_eV": -4.75, "lower_mark_eV": -9.3, "upper_mark_eV": -1.1}, "H 1s": {"electrons_per_atom": 0.7, "centre_eV": -5.02, "lower_mark_eV": -9.8, "upper_mark_eV": -1.9}, "O 2p": {"electrons_per_atom": 4.5, "centre_eV": -3.79, "lower_mark_eV": -8.5, "upper_mark_eV": -0.9}, "Br 4p": {"electrons_per_atom": 5.0, "centre_eV": -2.3, "lower_mark_eV": -5.6, "upper_mark_eV": -0.6}}, "shares_within_0.3_eV_of_the_valence_band_top_percent": {"C 2p": 78, "Br 4p": 11, "O 2p": 5, "H 1s": 4, "the rest": 2}, "shares_within_0.3_eV_of_the_conduction_band_bottom_percent": {"C 2p": 70, "O 2p": 19, "Br 4p": 4, "H 1s": 1, "the rest": 5}, "shares_of_the_highest_filled_state_percent": {"C 2p": 82, "Br 4p": 10, "H 1s": 4, "O 2p": 3, "the rest": 1}, "shares_of_the_lowest_empty_state_percent": {"C 2p": 71, "O 2p": 18, "Br 4p": 4, "H 1s": 2, "the rest": 6}}, "structure": {"cell": {"a": 6.251, "b": 8.828, "c": 8.195, "beta": 93.06}, "sites": [["C", "2a", -0.0014, 0, 0.2687], ["C", "2a", 0.0224, 0.7838, 0.8061], ["C", "2a", 0.0559, 0.1006, 0.5519], ["C", "2a", 0.0827, 0.6211, 0.8508], ["C", "2a", 0.2113, 0.3228, 0.2083], ["C", "2a", 0.2356, 0.9675, 0.2727], ["C", "2a", 0.2894, 0.1084, 0.5306], ["C", "2a", 0.3695, 0.0898, 0.3598], ["C", "2a", 0.3736, 0.2427, 0.2768], ["C", "2a", 0.4363, 0.1278, 0.6536], ["H", "2a", 0.0254, 0.5934, 0.9711], ["H", "2a", 0.0875, 0.3948, 0.7588], ["H", "2a", 0.0931, 0.8133, 0.6902], ["H", "2a", 0.1021, 0.8589, 0.8964], ["H", "2a", 0.2574, 0.6135, 0.8625], ["H", "2a", 0.2508, 0.4342, 0.1623], ["H", "2a", 0.2646, 0.8602, 0.3365], ["H", "2a", 0.2839, 0.9521, 0.1476], ["H", "2a", 0.3936, 0.6229, 0.3669], ["H", "2a", 0.4653, 0.5495, 0.6263], ["H", "2a", 0.4698, 0.7968, 0.7174], ["O", "2a", 0.0289, 0.6402, 0.3248], ["O", "2a", 0.0713, 0.5405, 0.5687], ["Br", "2a", 0.3915, 0.166, 0.8751]], "relaxed_in": "r²SCAN+rVV10", "starting_structure": "a measured one from the Crystallography Open Database"}, "ground_state": {"method": "r²SCAN+rVV10", "program": "our DFT code", "energy_above_hull_meV_per_atom": 231, "magnetic_order": "none"}, "run_times": {"this_property": ["Our DFT code, r²SCAN+rVV10 single point with density of states (48 atoms, 36 k-points, 441-point k-mesh for the density of states): 1.7 min on 16 vCPUs (AMD EPYC)."]}}